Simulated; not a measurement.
{"formula": "Mg2Si", "space_group": "P4/nmm", "property": "optical response and colour of a metal", "method": {"name": "r²SCAN", "program": "dft", "known_error": "In our tests on 21 metals, its reflectance near 633 nm missed the measured one by 4 percentage points in the median, but by 19 to 28 in copper, TiN and AuAl₂, and in an earlier test by 38 in VN."}, "notes": ["The spectrum is that of independent particles, without local fields or spin–orbit coupling. The free electrons' damping isn't calculated, but taken as 0.1 eV. The transitions between bands are smeared by 0.1 eV, and their lifetimes, which would smooth peaks and dips, are left out.", "A reflectance is a flat surface's at normal incidence, and the colour is that of its mirror reflection in daylight. They and ε are means over polarisations. The film is free-standing and has that mean ε, and the sunlight is AM1.5G. The sphere is far smaller than the wavelength, and a value for a range is a mean over photon energy.", "The lowest plasmon is taken as the first energy at which ε₁ rises through zero with an ε₂ under 2, or under 5 if that zero is sharp. The strongest peak of energy loss can lie far higher."], "values": {"unscreened_plasma_energy_of_free_electrons_eV": 3.92, "least_unscreened_plasma_energy_over_polarisations_eV": 2.89, "polarisation_of_plasmon_and_onset": "across c", "lowest_plasmon_eV": 0.99, "interband_onset_eV": null, "width_of_clear_window_above_plasmon_eV": 0.0, "reflectance_percent": {"450 nm": 59, "550 nm": 58, "633 nm": 52, "650 nm": 51}, "permittivity_at_633_nm": {"ε1": 29, "ε2": 19}, "interband_ε2": {"0.5 eV": 3.7, "0.75 eV": 2.0, "1 eV": 1.0, "1.25 eV": 1.8, "1.5 eV": 5.7, "2 eV": 22, "3 eV": 28, "5 eV": 5.1}, "colour_CIELAB": {"L*": 80, "a*": -3, "b*": -2, "C*": 4}, "sunlight_absorbed_by_an_opaque_piece_percent": 50, "daylight_through_a_10_nm_film_percent": 12, "width_of_hyperbolic_range_eV": 0.12, "absorption_of_a_small_sphere_in_water_um2_per_um3": {"400 to 700 nm": 6.9, "700 to 1350 nm": 3.3}, "mean_interband_ε2_from_800_to_2500_nm": 2.4}, "structure": {"origin_choice": 2, "cell": {"a": 4.171, "c": 6.874}, "sites": [["Mg", "2a", 0.75, 0.25, 0], ["Mg", "2c", 0.25, 0.25, 0.3582], ["Si", "2c", 0.25, 0.25, 0.7463]], "relaxed_in": "r²SCAN", "starting_structure": "a calculated one from the Materials Project"}, "ground_state": {"method": "r²SCAN", "program": "dft", "energy_above_hull_meV_per_atom": 128, "magnetic_order": "none"}, "notes_on_the_results": {"notes": ["The free electrons' plasma energy is 3.92 eV (4.3 across c and 2.9 along c). The plasmon is given for light polarised across c, where the crystal conducts best. With the transitions between bands, the lowest plasmon lies at 0.99 eV, where that polarisation's ε₁ rises through zero and ε₂, with the free electrons' part, is 3.1. With such a loss a zero counts only if its width is under a fifth of its energy, and this one's width is 0.12 eV, which depends on the assumed damping. By axis, the lowest plasmons are: 0.99 eV across c and 0.73 eV along c.", "Up to 8 eV, the mean ε₂ of the transitions between bands has a local peak of 37 at 2.4 eV. For light polarised across c, the ε₂ of the transitions between bands is already over 1 at 0.3 eV, the lowest energy that is looked at, so no onset is given. It is over 1 at the plasmon, so no clear window, in which it would stay under 1, opens there.", "Between 0.5 and 5 eV, a small sphere of it in water absorbs with its most prominent peak at 0.93 eV, where its cross-section for each volume is 19 μm² per μm³ and ε is −3.1 + 3.6i for the polarisation that absorbs most. By 5 eV that cross-section has risen further, to 59. The sphere's plasmon needs ε₁ near −3.5 and a small ε₂.", "From 0.79 eV to 0.91 eV the crystal is hyperbolic: ε₁ is negative for one polarisation and positive for another, and in both larger in size than ε₂. The loss matters least at 0.83 eV, where ε is −9.5 + 5.0i across c and 5.0 + 2.6i along c. Its lower end is set by the positive ε₁, and just beyond it ε is 2.8 + 3.0i along c. Its upper end is set by the negative ε₁, and just beyond it ε is −3.7 + 3.7i across c.", "The remaining notes are on the crystal's structure and ground state.", "The crystal lies 128 meV per atom above another structure of this formula, a measured one (COD 1537740) in space group Fm-3m."]}, "run_times": {"this_property": ["r²SCAN single point with independent-particle optics (6 atoms, 512 k-points, 61 bands, k·p interpolation between the k-points): 37 s on 4 vCPUs (AMD EPYC)."]}}